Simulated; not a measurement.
{"material": "amorphous Sb₁₉As₁₁Te₇₀", "family": "infrared chalcogenide glasses", "design": {"base": "Te", "second": "As", "second_percent": 11, "third": "Sb", "third_percent": 19, "fourth": null, "fourth_percent": 0}, "nominal_atomic_percent": {"As": 11.0, "Sb": 19.0, "Te": 70.0}, "method": "One cell of this glass, which learned potentials quenched from the melt and DFT then relaxed. One cell's values scatter about the glass's. The melts were cooled under a load, which was chosen to bring six trial glasses near their measured densities. So fast a quench leaves more disorder than a real glass has, and the composition may really crystallise or unmix. The cells were relaxed in r²SCAN+rVV10 at one k-point, without spin, first by VASP and then more tightly by our DFT code, which moved this cell's atoms by up to 0.21 Å. The density, the neighbours, the spectrum and HSE06's levels are our DFT code's, of the cells as it left them. The moduli, the formation energy and any dielectric constant are VASP's, of the cells as VASP had left them. A cell counts as relaxed if no force is over 0.15 eV/Å. A learned potential proposes how the ions follow a strain or a field, and directions in which it slides are pinned. That can leave one cell's modulus a fifth too high. The moduli are Voigt's averages, an upper bound. Neighbours are counted within 0.4 Å of the sum of their covalent radii but not across four-membered rings, and their means are over the atoms. The mean bond length averages each kind of bond's median. The formation energy is from the elements' crystals and molecules, whose runs had their own cutoff and k-meshes, with no correction. The electrons' responses are plain r²SCAN's. The spectrum is our DFT code's, of independent electrons on a 2×2×2 mesh, with the empty bands raised by HSE06's shift. Tauc's line is fitted where α is 100,000 to 400,000 per cm. The index is at 1550 nm, from that spectrum alone. The index leaves out the defects' absorption, below the Tauc gap or under 0.25 eV in r²SCAN. From that cut up to the foot of the range of Tauc's fit, or to 0.2 eV above the cut if that is higher, ε₂ is capped by a curve of Tauc's form, (1 − cut/E)², which is scaled to meet the spectrum there, so that ε₂ falls to zero with no step. That shape is a choice. The cut, and the share of ε₂ that the cap keeps, are the whole glass's. A nearly gapless cell's index can be a fifth from the others'. In plain r²SCAN this cell's gap is 0.29 eV at Γ, but 0.04 eV on the spectrum's mesh, so a gap at Γ overstates its band gap.", "check_against_measurements": {"summary": "Against measurements on chalcogenide films and glasses, this method's mean error, and its root-mean-square error in a change, were: density 3% low and 4% (32 cases, and 1 with no value); Young's modulus 14% low and 20% (32 cases); index 7% high and 11% (18 cases); dielectric constant κ 4% high and 24% (8 cases, and 2 with no value); Tauc gap 22% low and 29% (27 cases). Over amorphous materials of all sorts, they were 1% high and 2% for 50 bond lengths, and 1% high and 13% for 53 coordination numbers. Between like materials the Tauc gap did no better than predicting no change. There were too few cases to judge dielectric constant κ. No formation energy or thermal conductivity was compared. The check didn't have the cap on the spectrum, or our DFT code's relaxation, spectra and levels, so the errors with those are untested.", "properties": {"density": {"bar": "met", "least_change_taken_as_resolved": "10%"}, "Young's modulus": {"bar": "missed, with an error in a change of 20%, against a bar of 13% and 44% for predicting no change", "least_change_taken_as_resolved": "22%"}, "refractive index": {"bar": "missed, with an error in a change of 11%, against a bar of 3.5% and 22% for predicting no change", "least_change_taken_as_resolved": "13%"}, "mean bond length": {"bar": "missed, with an error in a change of 2.7% among films, against a bar of 2% and 22% for predicting no change", "least_change_taken_as_resolved": "4%"}, "mean coordination number": {"bar": "missed, with an error in a change of 13% (15% among films), against a bar of 10% and 69% for predicting no change", "least_change_taken_as_resolved": "17%"}}, "failed": {"Tauc gap, between like materials": "an error in a change of 29%, against a bar of 9% and 24% for predicting no change"}}, "atoms_in_the_cell": {"As": 11, "Sb": 19, "Te": 70}, "density_g_per_cm3": 5.818, "youngs_modulus_gpa": null, "mean_coordination": 2.42, "mean_bond_length_angstrom": 2.815, "formation_energy_ev_per_atom": 0.057, "refractive_index": 5.032, "tauc_gap_ev": 0.699, "bulk_modulus_gpa": null, "shear_modulus_gpa": null, "hse06_gap_between_levels_at_gamma_ev": 0.385, "failures": ["It gave no response to a field. As VASP had left it, its gap in r²SCAN is under 0.25 eV, which is too narrow for a finite field."], "structure_from_the_learned_potential": {"cubic_cell_side_angstrom": 14.949, "positions_angstrom": {"As": [[7.044, 9.674, 1.212], [11.795, 14.742, 1.65], [3.865, 1.079, 12.649], [13.709, 5.19, 9.364], [2.279, 14.087, 12.396], [13.55, 8.691, 7.443], [0.56, 2.53, 4.872], [3.086, 4.95, 11.369], [12.034, 3.383, 9.427], [10.611, 8.608, 14.093], [1.274, 3.271, 11.522]], "Sb": [[14.175, 8.139, 0.496], [7.448, 8.985, 11.785], [9.387, 1.775, 6.979], [10.953, 11.887, 7.147], [3.803, 8.539, 10.153], [10.089, 0.081, 13.244], [13.564, 0.201, 7.487], [10.759, 7.498, 2.942], [0.685, 3.739, 0.23], [12.891, 6.068, 6.914], [6.556, 6.556, 3.57], [3.522, 6.731, 14.928], [4.76, 4.772, 7.461], [13.586, 0.287, 11.713], [1.728, 13.509, 4.33], [8.345, 1.212, 3.0], [3.22, 11.514, 7.267], [3.256, 10.248, 13.941], [10.838, 11.296, 11.091]], "Te": [[3.368, 3.603, 3.453], [3.892, 13.665, 8.895], [13.131, 2.667, 6.211], [1.458, 10.336, 2.329], [3.636, 4.073, 13.997], [9.388, 13.937, 0.813], [12.924, 11.805, 9.124], [6.016, 14.605, 12.049], [0.855, 14.31, 10.173], [0.389, 3.144, 9.028], [7.524, 10.534, 5.353], [2.565, 6.139, 8.704], [3.569, 12.828, 0.367], [11.117, 1.249, 3.723], [11.568, 9.528, 5.703], [8.578, 14.306, 5.293], [6.111, 3.933, 1.569], [2.822, 1.1, 1.915], [1.37, 10.402, 9.987], [11.048, 0.132, 8.794], [1.876, 0.674, 6.263], [0.688, 8.609, 5.796], [0.454, 0.349, 13.907], [4.03, 2.296, 10.346], [0.325, 11.949, 6.324], [12.812, 13.353, 5.335], [7.752, 2.047, 13.536], [14.304, 4.731, 12.831], [0.327, 5.825, 5.447], [0.484, 12.438, 0.738], [12.392, 12.978, 12.99], [6.873, 6.561, 7.975], [0.709, 11.16, 13.03], [9.329, 6.827, 12.347], [9.075, 10.726, 13.676], [5.63, 1.145, 1.147], [2.051, 7.377, 12.595], [8.612, 3.344, 11.039], [8.401, 11.276, 2.868], [11.399, 7.354, 10.429], [11.317, 3.589, 11.978], [8.853, 3.542, 0.836], [12.153, 10.371, 1.024], [6.115, 14.408, 6.863], [12.14, 6.148, 0.684], [8.577, 7.863, 5.206], [14.715, 1.128, 2.799], [7.176, 11.538, 9.068], [0.067, 7.957, 9.894], [7.332, 3.189, 4.944], [4.882, 10.86, 11.754], [10.073, 5.127, 4.219], [8.512, 7.401, 1.155], [12.737, 8.882, 12.376], [9.178, 9.562, 9.049], [8.836, 13.303, 10.566], [13.351, 3.717, 2.081], [13.84, 9.378, 3.184], [5.091, 8.822, 2.808], [4.28, 12.354, 4.755], [6.347, 7.216, 13.771], [6.05, 6.535, 10.697], [1.194, 6.131, 1.687], [5.06, 9.367, 7.596], [11.881, 1.74, 14.783], [4.034, 6.109, 5.074], [9.872, 4.565, 8.457], [7.194, 1.362, 8.729], [4.866, 1.778, 5.22], [6.287, 13.16, 14.437]]}}, "structure_relaxed_by_dft": {"cubic_cell_side_angstrom": 15.103, "positions_angstrom": {"As": [[6.977, 9.716, 1.2], [11.782, 14.888, 1.714], [3.866, 1.075, 12.308], [13.559, 5.546, 9.688], [2.308, 14.196, 12.271], [14.12, 8.959, 7.372], [1.349, 2.622, 4.528], [3.1, 4.86, 11.354], [12.03, 3.568, 9.751], [10.699, 8.734, 14.192], [1.164, 3.278, 11.408]], "Sb": [[14.567, 7.927, 0.843], [7.483, 9.143, 11.966], [9.621, 1.881, 7.294], [11.198, 12.757, 7.386], [3.972, 8.498, 10.275], [9.891, 0.199, 13.583], [14.076, 1.2, 7.65], [10.932, 7.432, 3.151], [0.634, 3.512, 0.14], [12.74, 6.558, 7.3], [6.533, 6.431, 3.531], [3.588, 6.504, 14.854], [4.733, 4.738, 7.328], [13.745, 0.47, 12.14], [1.807, 13.633, 4.435], [8.357, 1.146, 3.362], [3.183, 11.535, 7.466], [3.134, 10.059, 14.054], [10.982, 11.649, 11.232]], "Te": [[3.577, 2.983, 3.019], [3.64, 13.807, 8.981], [12.8, 3.182, 6.102], [1.573, 10.767, 2.348], [3.66, 3.845, 13.864], [9.412, 13.993, 0.942], [13.091, 11.992, 9.3], [6.154, 14.948, 11.876], [0.591, 14.502, 10.331], [0.298, 3.687, 8.923], [7.355, 10.075, 5.287], [2.754, 6.325, 8.603], [3.575, 12.153, 0.859], [11.168, 1.138, 3.877], [11.553, 10.698, 5.36], [8.632, 14.338, 5.544], [6.261, 4.441, 1.503], [3.192, 0.434, 1.648], [1.508, 10.619, 10.166], [11.568, 0.48, 9.024], [2.128, 0.768, 6.243], [0.868, 8.202, 5.565], [0.705, 0.297, 14.072], [3.772, 2.308, 10.046], [0.208, 12.27, 6.4], [13.151, 13.956, 5.581], [7.712, 2.232, 13.979], [14.434, 4.629, 12.987], [14.653, 5.42, 5.618], [14.804, 12.059, 0.647], [12.435, 13.318, 13.267], [6.978, 6.363, 7.704], [0.713, 11.154, 12.949], [9.386, 6.967, 12.506], [9.103, 10.802, 13.812], [5.959, 0.116, 1.239], [2.05, 7.25, 12.603], [8.483, 3.452, 11.463], [7.965, 11.401, 3.015], [11.39, 7.67, 10.468], [11.192, 3.696, 12.279], [8.997, 3.655, 1.109], [12.538, 10.461, 1.003], [6.208, 14.502, 7.079], [12.343, 6.185, 0.772], [9.743, 8.697, 5.862], [15.019, 1.172, 2.925], [7.335, 11.947, 9.279], [0.02, 8.299, 9.687], [7.477, 3.217, 5.154], [4.881, 10.964, 12.058], [10.151, 4.919, 3.943], [8.628, 7.641, 1.385], [12.789, 9.037, 12.475], [9.309, 9.923, 9.297], [9.218, 13.763, 10.448], [13.561, 3.537, 2.135], [14.141, 9.076, 3.462], [4.984, 8.592, 2.543], [4.295, 12.409, 4.951], [6.519, 7.107, 13.749], [6.346, 6.617, 10.479], [1.41, 5.892, 1.698], [5.327, 9.762, 8.022], [11.727, 1.818, 15.078], [3.928, 5.693, 4.784], [9.793, 4.495, 8.705], [7.344, 1.279, 8.913], [5.182, 1.555, 5.201], [5.98, 13.401, 14.185]]}}, "structure_as_vasp_had_left_it": {"cubic_cell_side_angstrom": 15.106, "positions_angstrom": {"As": [[7.001, 9.71, 1.195], [11.749, 14.917, 1.688], [3.885, 1.095, 12.301], [13.59, 5.483, 9.676], [2.308, 14.228, 12.284], [14.119, 8.939, 7.394], [1.304, 2.6, 4.547], [3.143, 4.878, 11.335], [12.035, 3.518, 9.689], [10.779, 8.751, 14.243], [1.192, 3.31, 11.418]], "Sb": [[14.606, 7.896, 0.81], [7.545, 9.122, 12.003], [9.577, 1.861, 7.265], [11.181, 12.704, 7.397], [3.991, 8.513, 10.296], [9.855, 0.302, 13.553], [14.019, 1.124, 7.608], [10.924, 7.411, 3.14], [0.679, 3.536, 0.141], [12.742, 6.537, 7.303], [6.518, 6.429, 3.563], [3.665, 6.503, 14.874], [4.832, 4.732, 7.358], [13.737, 0.474, 12.11], [1.774, 13.616, 4.403], [8.32, 1.139, 3.356], [3.166, 11.521, 7.45], [3.135, 10.076, 14.065], [10.991, 11.642, 11.276]], "Te": [[3.537, 3.0, 3.044], [3.664, 13.765, 9.013], [12.762, 3.168, 6.125], [1.545, 10.842, 2.316], [3.668, 3.837, 13.895], [9.364, 14.061, 0.901], [13.097, 12.013, 9.323], [6.157, 14.942, 11.853], [0.61, 14.505, 10.32], [0.303, 3.644, 8.92], [7.391, 10.19, 5.289], [2.8, 6.257, 8.644], [3.566, 12.225, 0.833], [11.143, 1.151, 3.873], [11.634, 10.54, 5.465], [8.611, 14.342, 5.551], [6.232, 4.427, 1.54], [3.151, 0.461, 1.643], [1.501, 10.589, 10.155], [11.516, 0.43, 9.003], [2.095, 0.74, 6.251], [0.819, 8.19, 5.534], [0.693, 0.351, 14.06], [3.783, 2.332, 10.037], [0.177, 12.24, 6.373], [13.11, 13.941, 5.57], [7.7, 2.301, 13.946], [14.457, 4.651, 12.999], [14.652, 5.432, 5.589], [14.778, 12.135, 0.599], [12.441, 13.351, 13.296], [7.034, 6.424, 7.725], [0.722, 11.184, 12.94], [9.487, 6.967, 12.525], [9.156, 10.809, 13.857], [5.928, 0.203, 1.198], [2.113, 7.276, 12.624], [8.465, 3.504, 11.382], [8.042, 11.416, 2.965], [11.445, 7.683, 10.532], [11.17, 3.647, 12.215], [8.992, 3.681, 1.136], [12.513, 10.528, 1.035], [6.171, 14.501, 7.095], [12.347, 6.17, 0.773], [9.673, 8.652, 5.87], [15.005, 1.141, 2.92], [7.316, 11.902, 9.264], [0.041, 8.233, 9.701], [7.438, 3.205, 5.175], [4.908, 10.942, 12.062], [10.131, 4.882, 3.918], [8.635, 7.613, 1.352], [12.879, 9.069, 12.533], [9.319, 9.888, 9.359], [9.189, 13.723, 10.472], [13.567, 3.528, 2.132], [14.104, 9.118, 3.376], [5.004, 8.619, 2.561], [4.273, 12.402, 4.931], [6.516, 7.034, 13.743], [6.375, 6.639, 10.535], [1.413, 5.927, 1.741], [5.311, 9.726, 7.972], [11.716, 1.869, 15.082], [3.938, 5.713, 4.842], [9.798, 4.504, 8.671], [7.324, 1.275, 8.942], [5.13, 1.542, 5.231], [5.989, 13.43, 14.199]]}}, "notes_on_the_results": {"why_null": "Values of youngs_modulus_gpa, bulk_modulus_gpa and shear_modulus_gpa that aren't known to be sound are left out."}, "run_times": ["melt and quench on a learned NEP in LAMMPS, and an anneal on PET-MAD-S 1.6, 6 runs (100 atoms): 1,207 to 1,820 s each on 4 vCPUs (AMD EPYC).", "r²SCAN+rVV10 relaxation in our DFT code, 6 runs (100 atoms): 93 to 321 s each on 8 vCPUs (AMD EPYC, Intel Xeon).", "r²SCAN optical spectrum and HSE06 levels in our DFT code, 6 runs (100 atoms): 135 to 218 s each on 16 vCPUs (AMD EPYC)."]}